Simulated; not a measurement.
{"formula": "La2Ir3PdAs4", "space_group": "P-4m2", "property": "electric field gradients and quadrupole couplings", "method": {"name": "r²SCAN", "program": "dft", "known_error": "These runs use's own PAW data, which differ from the ground state's."}, "notes": ["The gradients are for atoms at rest. Vzz is the tensor's principal value of largest size. A coupling is the size of eQVzz/h, for the isotope's tabulated quadrupole moment Q (Stone, IAEA, INDC(NDS)-0833, 2021). A site's number counts its element's sites in the structure's order.", "Spin–orbit coupling is left out, which can move the gradients at and beside Ir. In our tests it moved some heavy elements' by next to nothing, and Bi's in Bi₂Se₃ by over half."], "caution": "Some of these results are doubtful; see the notes after them.", "values": {"sites": {"La": {"Vzz_1e21_V_per_m2": 2.3, "asymmetry": 0.02, "isotope": "139La", "quadrupole_coupling_size_MHz": 11.5, "highest_NQR_line_MHz": 2.46}, "Ir1": {"Vzz_1e21_V_per_m2": -19.1, "asymmetry": 0.0, "Vzz_axis": "along c", "isotope": "191Ir", "quadrupole_coupling_size_MHz": 376, "highest_NQR_line_MHz": 188}, "Ir2": {"Vzz_1e21_V_per_m2": -6.52, "asymmetry": 0.05, "Vzz_axis": "along c (towards a neighbouring As)", "isotope": "191Ir", "quadrupole_coupling_size_MHz": 129, "highest_NQR_line_MHz": 64.4}, "Pd": {"Vzz_1e21_V_per_m2": null}, "As1": {"Vzz_1e21_V_per_m2": -4.84, "asymmetry": 0.0, "isotope": "75As", "quadrupole_coupling_size_MHz": 36.4, "highest_NQR_line_MHz": 18.2}, "As2": {"Vzz_1e21_V_per_m2": -5.35, "asymmetry": 0.0, "isotope": "75As", "quadrupole_coupling_size_MHz": 40.2, "highest_NQR_line_MHz": 20.1}, "As3": {"Vzz_1e21_V_per_m2": 1.15, "asymmetry": 0.47, "isotope": "75As", "quadrupole_coupling_size_MHz": 8.61, "highest_NQR_line_MHz": 4.46}}}, "structure": {"cell": {"a": 4.406, "c": 9.783}, "sites": [["La", "2g", 0, 0.5, 0.2542], ["Ir", "1a", 0, 0, 0], ["Ir", "2g", 0, 0.5, 0.6122], ["Pd", "1b", 0.5, 0.5, 0], ["As", "1c", 0.5, 0.5, 0.5], ["As", "1d", 0, 0, 0.5], ["As", "2g", 0, 0.5, 0.8639]], "relaxed_in": "r²SCAN", "starting_structure": "a calculated one from the Alexandria database"}, "ground_state": {"method": "r²SCAN", "program": "dft", "energy_above_hull_meV_per_atom": 28, "magnetic_order": "none"}, "notes_on_the_results": {"notes": ["In 10²¹ V/m², Vzz comes out as +3.58 (asymmetry 0.00) at Pd. That isn't given as a value, since it's what is left of large parts that cancel, on which our codes have disagreed.", "By Löwdin's projections in the DFT code, Ir1's d orbitals hold 8.13 electrons, and dxy + dx²−y² − (dxz + dyz)/2 − dz² is −0.17, with z along the axis of Vzz; Ir2's d orbitals hold 8.07 electrons, and dxy + dx²−y² − (dxz + dyz)/2 − dz² is −0.14, with z along the axis of Vzz. These counts move charge from anions to cations, so they compare only between sites with like neighbours, and to about 0.03 electron. A positive imbalance makes Vzz more positive, but uneven p orbitals, which aren't counted, often outweigh it.", "The gradient at Ir1 and Ir2 is less sure than the known error says.", "At La, As1, As2 and As3, a coarser mesh of k-points may change the gradient by up to a quarter, or by 0.04 × 10²¹ V/m² where it is small."]}, "run_times": {"this_property": ["r²SCAN single point with electric field gradients (10 atoms, 2,028 k-points): 5.5 min on 4 vCPUs (Intel Xeon).", "r²SCAN single point with electric field gradients on a coarser k-mesh as a check (10 atoms, 968 k-points): 1.8 min on 4 vCPUs (Intel Xeon).", "r²SCAN single point (10 atoms, 486 k-points): 48 s on 4 vCPUs (AMD EPYC).", "Together these used 32 vCPU-minutes."]}}